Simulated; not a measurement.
{"formula": "Ba5B4TeO14", "space_group": "P4/mnc", "property": "point defect", "of": {"defect": "O vacancy", "site_is_one_of": [["O", "4e", 0, 0, 0.3263], ["O", "8h", 0.2525, 0.5219, 0], ["O", "16i", 0.103, 0.3069, 0.1098]]}, "method": {"name": "r²SCAN supercell at one k-point, searched from several starting structures in PBEsol, corrected for its size, and set against HSE06's band edges", "program": "VASP 6.6.1, with our DFT code for the band edges and the permittivity, and pydefect 0.10.1 for the correction", "known_error": "Seven anion vacancies' levels were 0.6 eV from measured ones on average; formation energies were 0.5 eV off for Schottky and Frenkel pairs, nearly all in halides, and a like calculation of neutral oxygen vacancies was 0.8 eV off."}, "notes": ["Charges from +2 to 0 were calculated, in a supercell of 96 atoms whose images lie 11.2 Å apart. There, at one mean-value k-point, away from Γ, VASP relaxed seven defect structures with PBEsol, and then, with r²SCAN, the best at each charge that the defect held. A relaxation stops, often at its first step in the second functional, once it is predicted to gain under 4 meV more in the first or 8 meV in the second, and that gain is counted. One that runs out of steps may have up to 50 meV left. The size correction (after Kumagai and Oba) uses a static permittivity taken as 11.3 to 13.9 by axis. In our DFT code's perturbation theory with r²SCAN a polar vibration is too near zero in frequency to fix the permittivity, and that vibration is taken as real and very soft.", "The remaining notes are on the crystal's structure and ground state.", "The gap in r²SCAN is typically 20 to 30% too narrow, by our tests."], "caution": "Some of these results are doubtful; see the notes after them.", "values": {"stable_charges": null, "transition_levels": null, "formation_energy_with_fermi_level_at_valence_band_top_eV": null, "formation_energy_with_fermi_level_in_mid_gap_eV": null}, "structure": {"cell": {"a": 7.951, "c": 10.875}, "sites": [["Ba", "2a", 0, 0, 0], ["Ba", "8g", 0.1645, 0.6645, 0.25], ["B", "8h", 0.1494, 0.3721, 0], ["Te", "2b", 0, 0, 0.5], ["O", "4e", 0, 0, 0.3263], ["O", "8h", 0.2525, 0.5219, 0], ["O", "16i", 0.103, 0.3069, 0.1098]], "relaxed_in": "r²SCAN", "starting_structure": "a guess, made by putting other elements into another crystal's structure, and relaxing or resizing it with learned potentials"}, "ground_state": {"method": "r²SCAN", "program": "our DFT code", "energy_above_hull_meV_per_atom": 0, "magnetic_order": "none"}, "notes_on_the_results": {"notes": ["The band edges are HSE06's, by our DFT code, 4.7 eV apart. Aligned by the mean electrostatic potential, HSE06's valence-band top lies 0.83 eV below r²SCAN's, and its conduction-band bottom 0.38 eV above r²SCAN's, whose gap is 3.45 eV with the supercell's settings. These values leave out spin–orbit coupling, which hardly changes the ground state's gap. Unless it is said below, a deep level stays put while those edges move, so its depth changes by that edge's shift.", "The defect's levels aren't settled, since at a charge of +1 a run didn't finish or didn't settle.", "The study goes on without counting those runs of the defect, so none of the numbers below is settled. As the Fermi level rises through the gap, the defect's charge goes from +2 to 0. (+2/0) lies 1.77 eV above the valence-band top and 2.89 eV below the conduction-band bottom. It takes more than one electron at once, but there the charge +1 lies 0.07 eV higher, so near that a negative U isn't shown.", "At a charge of +2, its nearest Te (at first 1.89 Å away) moves about 0.3 Å outwards. At a charge of 0, its nearest Te (at first 1.89 Å away) moves about 0.15 Å inwards.", "Formation energy, not settled: 0.70 eV with the Fermi level in mid-gap (−2.84 eV at the valence-band top and 0.70 eV at the conduction-band bottom), under the conditions of growth that favour the defect most, with a chemical potential, counted from the element at 0 K, of −1.86 eV for O, in equilibrium with solid Ba₃(BO₃)₂ from our own calculations, solid BaB₂O₄ from the Materials Project and solid BaTeO₃ from the Materials Project. Under the conditions that favour it least, it costs 0.76 eV more. Where the energy is below zero, the defect would form until it had moved the Fermi level.", "At a charge of +2 the defect can capture an electron from the conduction-band bottom, which frees 2.82 eV. Its luminescence isn't settled, since its levels aren't, so these numbers are only for information. The atoms then move, by 5.0 amu^½ Å in mass-weighted distance, and give 1.83 eV to phonons, so the emission peaks at 0.99 eV. Of that relaxation, 0.43 eV is the correction for the cell's size, mostly for the ions' polarisation beyond it. The motion and its forces are only those within the cell. By the forces that set off that motion, the phonons' mean energy is 78 meV, and so the Huang–Rhys factor is 24. That makes the band 0.89 eV wide at half its height in the cold, and 0.93 eV at 300 K. The two states' parabolas cross 0.13 eV up, which is the classical barrier to capture without light. Any error in HSE06's gap passes into these energies. This capture is at the level (+2/+1), 1.84 eV above the valence-band top and 2.82 eV below the conduction-band bottom. That isn't among the levels above, since the state at a charge of +1 misses being stable by 0.07 eV where it comes nearest. In that state, with one unpaired electron and 92% of the atoms' spin on one Te and four O, its nearest Te (at first 1.89 Å away) moves about 0.1 Å outwards.", "At a charge of +1 at least one starting structure didn't settle, or rearranged the whole cell, and is left out. It didn't settle on every site, so a lower one may have been missed. No run was made at a negative charge, since the search stops where PBEsol shows no level of the defect's own for more electrons, so such a state isn't ruled out."]}, "run_times": {"this_property": ["Our DFT code, r²SCAN single point (48 atoms, 3×3×3 k-mesh): 17 s on 4 vCPUs (Intel Xeon).", "Our DFT code, HSE06 single point (48 atoms, 8 k-points): 2.1 min on 16 vCPUs (AMD EPYC).", "Our DFT code, r²SCAN single point with band energies (48 atoms, 32 k-points, bands at 4 k-points): 10 s on 16 vCPUs (AMD EPYC).", "Our DFT code, r²SCAN DFPT Γ-point phonons, permittivity and Born charges with their ground state (48 atoms, 3×3×3 k-mesh, further k-points of its own for the field's response): 2.0 min on 16 vCPUs (AMD EPYC).", "pydefect, finite-size charge corrections, 6 runs: 2 to 4 s each on 4 vCPUs, summing to 14 s.", "Its runs, timed or not, include those on the perfect crystal, and any on an element, but not those behind its hull of competing phases."]}}